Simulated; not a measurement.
{"formula": "YAg3Se3", "space_group": "R-3", "property": "relaxed structure and formation energy", "method": {"name": "r²SCAN", "program": "dft", "known_error": "On compounds other than oxides and halides in our tests, it missed measured formation enthalpies by 0.06 eV per atom and volumes by 1.6% on average. Its competing phases and elements may have used one too. Put on one zero, their energies agreed within 0.13 meV per atom in nine of ten, but about one magnetic run in fifty ended in another state."}, "notes": ["A learned potential took the relaxation's first steps, and DFT finished it. No distortion of lower symmetry was looked for, except any that an order of spins or orbitals brings, so the crystal may be unstable against one.", "The hull is built from a list of measured and predicted phases of these elements, in the same method. Most of those were relaxed by a learned potential and then loosely by DFT, which in a few left the potential's cell as it was.", "In our tests the cohesive energies of 22 transition metals missed by 0.4 eV per atom on average, and a compound carries its elements' errors in proportion.", "The formation energy is relative to fcc Ag, hcp Y (ferromagnetic in r²SCAN, unlike the real metal; the moments lower that metal by about 40 meV per Y atom) and trigonal Se.", "Our list of phases has no other structure of this formula, so none was compared.", "r²SCAN puts Cu's and Ag's filled d levels too high, so such a compound's gap is typically 0.6 to 1.1 eV too narrow, and can close."], "values": {"formation_energy_eV_per_atom": -0.852, "energy_above_hull_meV_per_atom": 24, "cohesive_energy_eV_per_atom": 3.75, "band_gap_eV": 1.14, "gap_is_direct": true, "least_direct_gap_eV": 1.14, "density_g_per_cm3": 6.47, "volume_Å3_per_atom": 23.79, "magnetic_order": "none", "dimensions_of_bonding": 3, "is_polar": false, "nearest_neighbours_Å": {"Ag–Se": 2.66, "Y–Se": 2.89}, "neighbours": {"Ag": "4 Se (1 at 2.66, 2 at 2.76 and 1 at 2.80 Å) and 3 Ag (2 at 2.93 and 1 at 2.96 Å) [AgSe₄ tetrahedron, angles 103 to 118°]", "Y": "6 Se at 2.89 Å [YSe₆ octahedron, angles 84 to 95°]", "Se": "4 Ag (1 at 2.66, 2 at 2.76 and 1 at 2.80 Å) and 2 Y at 2.89 Å"}, "shortest_distances_of_other_pairs_Å": {"Ag–Y": 3.63}, "lowest_mixture_of_other_formulas": [{"formula": "YAgSe2", "space_group": "P-42_1m", "share_of_atoms": 0.571, "formation_energy_eV_per_atom": -1.434, "structure_is_by_analogy": true}, {"formula": "Ag2Se", "space_group": "P2_12_12_1", "share_of_atoms": 0.429, "formation_energy_eV_per_atom": -0.132, "structure_is_from": "the Materials Project"}], "energy_above_that_mixture_meV_per_atom": 24}, "structure": {"cell": {"a": 7.428, "c": 20.913}, "sites": [["Ag", "18f", 0.0033, 0.3425, 0.3713], ["Y", "6c", 0, 0, 0.1664], ["Se", "18f", 0.001, 0.6628, 0.4274]], "relaxed_in": "r²SCAN", "before_relaxation": {"source": "a calculated one from the Alexandria database", "space_group": "R-3", "cell": {"a": 7.506, "c": 20.815}, "sites": [["Ag", "18f", 0.0048, 0.3472, 0.3731], ["Y", "6c", 0, 0, 0.1667], ["Se", "18f", 0.0007, 0.6653, 0.4278]]}}, "notes_on_the_results": {"notes": ["Through its 4 Se, Ag shares edges with 3 Ag and 2 Y, and corners with 6 Ag (Ag–Se–Ag 102 to 104°) and 4 Y. Through its 6 Se, Y shares edges with 6 Ag and 3 Y, and corners with 12 Ag.", "The relaxed crystal is itself among the listed phases, one from Alexandria.", "No moments survive from a start with parallel spins.", "The band gap is direct, at Γ."]}, "run_times": {"relaxation_and_ground_state": ["The learned potential PET-MAD, first guess at the structure, which DFT may not use (14 atoms): 12 s on 4 vCPUs (AMD EPYC).", "r²SCAN single point, 2 runs (14 atoms): 15 s (3×3×3 k-mesh, spin-polarised) and 19 s (5×5×5 k-mesh) on 4 vCPUs (AMD EPYC).", "r²SCAN relaxation (14 atoms, 3×3×3 k-mesh, 6 steps): 18 s on 4 vCPUs (AMD EPYC).", "r²SCAN single point with band energies (14 atoms, 3×3×3 k-mesh, bands at 50 k-points): 12 s on 16 vCPUs (AMD EPYC).", "r²SCAN single point with band energies, 3 runs (14 atoms, 3×3×3 k-mesh): from 13 s to 14 s (both of those: bands at 15 k-points) on 4 vCPUs (AMD EPYC), summing to 41 s.", "Together these used 10 vCPU-minutes."]}}